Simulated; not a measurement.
{"formula": "Rb2InRhO4", "space_group": "P-3m1", "property": "band gap", "method": {"name": "HSE06, without phonons or spin–orbit coupling, but for the values that name the coupling", "program": "dft", "known_error": "In our tests on 13 compounds of Ru, Rh or Os without moments, to which it gave under 2.3 eV, HSE06's gap was always wider than the measured one, by 0.35 eV on average."}, "notes": ["If this gap lies between the filled and the empty d levels of Rh, excitations within that shell can absorb light far below it.", "HSE06's band edges were sought on its k-mesh, at points where the ground state's bands lie at or near their edges, and where its own levels pointed to a narrower gap. So a place that symmetry doesn't fix is usually taken from those bands, and is only rough.", "Coordinates of k are in the reciprocal axes of the conventional cell."], "structure": {"cell": {"a": 3.288, "c": 12.327}, "sites": [["Rb", "2d", "1/3", "2/3", 0.2616], ["In", "1a", 0, 0, 0], ["Rh", "1b", 0, 0, 0.5], ["O", "2d", "1/3", "2/3", 0.5744], ["O", "2d", "1/3", "2/3", 0.9074]], "relaxed_in": "r²SCAN", "starting_structure": "a calculated one from the Open Quantum Materials Database"}, "values": {"band_gap_eV": 3.11, "gap_type": "indirect, but nearly direct", "valence_top_at": "near k = (0.08, 0, 0.5)", "conduction_bottom_at": "Γ", "least_direct_gap_eV": 3.12, "least_direct_gap_at": "Γ", "band_gap_with_spin_orbit_eV": 3.11}, "ground_state": {"method": "r²SCAN", "program": "dft", "energy_above_hull_meV_per_atom": 8, "band_gap_eV": 1.62, "magnetic_order": "none"}, "notes_on_the_results": {"notes": ["Spin–orbit coupling doesn't change the gap in r²SCAN on this structure, and so is taken not to change HSE06's."]}, "run_times": {"this_property": ["HSE06 single point with band energies (8 atoms, 98 k-points, bands at 8 k-points): 22 s on 16 vCPUs (Intel Xeon).", "r²SCAN+SOC single point with band energies (8 atoms, 98 k-points, with a search for the band edges over many further k-points): 7 s on 16 vCPUs (Intel Xeon).", "Together these used 7.7 vCPU-minutes.", "Of these, the runs added for a study of the band edges with spin–orbit coupling (methods run: r²SCAN+SOC) used 1.9 vCPU-minutes.", "A calculation may also rest on runs that weren't added for it."]}}